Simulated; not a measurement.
{"formula": "Ga3AlAs4", "space_group": "P-43m", "property": "surface energy and band edges", "of": {"face": "(2 1 1)", "terminations": ["GaAlAs2, with Ga2As2 at 1.16 Å beneath it as cut", "Ga2As2, with GaAlAs2 at 1.16 Å beneath it as cut"]}, "method": {"name": "r²SCAN on a slab", "program": "dft"}, "notes": ["The cut breaks 6.3 Ga–As (2.46 Å) and 3.8 Al–As (2.45 Å) bonds per nm², for the two new faces together.", "The slab's two sides differ, so its energy and stress are their means, and any pair of numbers is in the order of the terminations.", "The slab is bare and stoichiometric. A learned potential (PET-OMat) chose its cut.", "The remaining notes are on the crystal's structure and ground state.", "The gap in r²SCAN is typically 20 to 30% too narrow, by our tests."], "caution": "Some of these results are doubtful; see the notes after them.", "structure": {"cell": {"a": 5.671}, "sites": [["Ga", "3c", 0, 0.5, 0.5], ["Al", "1a", 0, 0, 0], ["As", "4e", 0.2498, 0.2498, 0.2498]], "relaxed_in": "r²SCAN", "starting_structure": "an ordered model of a disordered alloy, made by putting other elements into a structure from the Materials Project or the Crystallography Open Database and relaxing it with the learned potential PET-OMat", "slab": {"atoms": 64, "thickness_A": 18.5, "surface_cell": {"a": 8.02, "b": 9.82, "gamma": 90.0}}}, "values": {"mean_surface_energy_J_per_m2": null, "ionisation_energy_eV": null, "electron_affinity_eV": null}, "ground_state": {"method": "r²SCAN", "program": "dft", "energy_above_hull_meV_per_atom": 3, "magnetic_order": "none"}, "notes_on_the_results": {"notes": ["As cut, the slab has an electric field inside, from a polar cut or from charge that passes between its sides, and it wasn't relaxed. Another termination of this face needn't have one. Such a field tilts a slab's levels, and makes its energy depend on its thickness. So its figures are unreliable, and none is given as a value."], "on_the_method": {"known_error": "None applies, since it gives no value."}}, "run_times": {"this_property": ["The learned potential PET-OMat, first guess at the structure, which DFT may not use (8 atoms): 8 s on 4 vCPUs (Intel Xeon).", "The learned potential PET-OMat, screening and relaxations of candidate slabs, 4 runs (at most 128 atoms): from 40 s (1 face) to 4.9 min (9 faces) on 16 vCPUs, summing to 7.0 min.", "r²SCAN single point, 7 runs (cell with vacuum): from 25 s (40 atoms, 12 k-points) to 2.9 min (64 atoms, 42 k-points) on 16 vCPUs (AMD EPYC), summing to 9.2 min.", "r²SCAN single point, 12 runs: from 8 s (8 atoms, 72 k-points) to 90 s (48 atoms, 9 k-points, cell with vacuum) on 4 vCPUs (AMD EPYC), summing to 7.0 min.", "r²SCAN relaxation in a fixed cell, 4 runs (cell with vacuum): from 8 s (24 atoms, 9 k-points, 5 steps) to 22 s (40 atoms, 6 k-points, 4 steps) on 16 vCPUs (AMD EPYC), summing to 58 s.", "r²SCAN single point with band energies, 2 runs (cell with vacuum): 25 s (32 atoms, 16 k-points, bands at 20 k-points) and 42 s (40 atoms, 12 k-points, bands at 22 k-points) on 16 vCPUs (AMD EPYC).", "r²SCAN single point with band energies, 2 runs (8 atoms, bands at 1 k-point): 6 s (54 k-points) and 7 s (5×5×5 k-mesh) on 4 vCPUs (AMD EPYC).", "HSE06 single point with band energies (8 atoms, 5×5×5 k-mesh, bands at 1 k-point): 21 s on 16 vCPUs (AMD EPYC).", "HSE06 single point, 2 runs (24 atoms, cell with vacuum): 2.4 min (9 k-points) and 5.1 min (6 k-points) on 16 vCPUs (AMD EPYC).", "Together these used 7.5 vCPU-hours.", "These runs were for 5 cuts of its faces together."]}}